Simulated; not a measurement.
{"material": "amorphous SiO₂/largely crystalline HfO₂ with an oxide layer of 75% Ba and 25% Tb", "family": "dipole layers between amorphous silica and largely crystalline hafnia", "design": {"dopant": "Tb", "codopant": "Ba", "share": 75}, "added_cations_1e14_per_cm2": {"Ba": 5.44, "Tb": 1.81}, "method": "Learned potentials made this structure. NEP89 quenched the two films, and PET-MAD relaxed them, and then, with every mass set to 25 u, melted the middle of the stack at 5000 K, held it at 3200 K for 4.5 ps, cooled it to 1400 K in 9 ps and then to 100 K, and relaxed it. r²SCAN in our DFT code at 500 eV (PAW, Γ point, dipole correction) then relaxed it for up to 12 steps, towards 0.12 eV/Å. Atoms tagged 0 stayed where the potentials put them, and those tagged 2 moved as one body. The undoped stacks' and crystalline oxides' values were calculated beforehand in our DFT code, with the same PAW files. A threshold shift is the vacuum step of a blank, which is the same stack with a layer of HfO₂, less this stack's. The learned potential is poor for open 4f shells, so it melted Y in place of Tb, and only the DFT relaxation tells the two apart. There Tb is trivalent, with its 4f electrons held in the core, so their levels are left out of the gap.", "check_against_measurements": "This method missed its check: for six elements, differences between mean shifts were 0.32 V off, where 0.25 was allowed and predicting no change gives 0.44. That supports a large change's direction, and not its size. The other quantities are unchecked. No measured shift was compared for Ba. No measured shift was compared for Tb.", "limits": "There is no silicon channel, gate metal or fixed charge, and the layer was put at the interface by hand. The potentials have no explicit long-range electrostatics. PET-MAD's energies favour large dipoles more than r²SCAN's do, so it probably exaggerates differences between layers. The slab's free faces can set its gap. The melt's height is fixed by an assumed volume for each oxide, which the added thickness mostly repeats.", "note": "This is one small glass. Its step scatters from glass to glass by 0.6 to 1.2 V, depending on the layer, so only the mean of many is a prediction. A state's shares are as our DFT code divides it among the atoms, and another division would give other shares.", "caution": "Some of these results are doubtful; see the notes after them.", "zero_of_the_shifts": "The blank only adds HfO₂ to HfO₂, which should shift nothing, yet its vacuum step lies 0.26 ± 0.05 V from that of the stack with no layer, for an unknown cause. So the zero of these shifts is unsure by about that much, and those from the blank were mostly more negative than the measured ones.", "threshold_shift_of_all_cells_V": {"mean": -1.059, "standard_error": 0.084, "cells": 127, "mean_from_the_stack_with_no_layer": -0.798}, "r2SCAN": {"vacuum_step_hafnia_less_silica_eV": -1.882, "slab_gap_eV": 3.515, "highest_filled_state_shares": {"O": 0.92, "Si": 0.04, "Hf": 0.0, "Tb": 0.0, "Ba": 0.04}, "lowest_empty_state_shares": {"O": 0.4, "Si": 0.0, "Hf": 0.6, "Tb": 0.0, "Ba": 0.0}, "threshold_shift_V": 0.513, "largest_force_left_eV_per_angstrom": 0.073, "dopants": {"Ba": {"effective_coordination_number": 5.7, "oxygen_bond_angstrom": 2.703, "share_of_its_oxygens_on_Si": 0.6, "share_of_its_oxygens_on_Hf": 0.47}, "Tb": {"effective_coordination_number": 4.73, "oxygen_bond_angstrom": 2.223, "share_of_its_oxygens_on_Si": 1.0, "share_of_its_oxygens_on_Hf": 0.0}}, "Si_O_Si_bridges": 40, "oxygens_on_one_Si": 16, "O_O_bonds": 0}, "structure_from_the_learned_potentials": {"cell_angstrom": [10.5, 10.5, 30.0], "elements": "O O Si O O O O Si Si O O Si O O O Si O O Si Si Si O O Si O O O Si O O Si Si O O O O O Si Si O O O Si Si O O Si O O Si O O O O O O O O O Si O Si Si O O O O Si Si O O Si Hf O O O Hf Hf O O O Hf O Hf O Hf Hf O O Hf Hf O O O O Hf O O O O Hf Hf O Hf Hf O O O O O O O O O Hf Hf Hf Hf O O O O O Hf O O Hf O O O O Hf O O O Hf Hf O O O Hf O O O O O Tb O O Ba Ba O Ba O O Tb Ba Ba O O Ba", "tags": "10001011101011000110110111110011001110110101000100010101111001010000100011221212111121222222212221121212211211221112122212211111111212221122122111111111111111111", "positions_angstrom": [[9.688, 3.122, 10.217], [0.514, 7.755, 8.233], [7.578, 5.099, 6.271], [5.448, 2.96, 7.625], [10.406, 1.079, 11.606], [6.96, 9.418, 6.054], [5.522, 3.704, 18.91], [0.715, 2.772, 14.977], [2.598, 0.582, 9.623], [1.35, 4.02, 5.687], [1.487, 10.221, 13.477], [0.034, 3.964, 6.671], [1.319, 1.527, 9.587], [3.205, 7.894, 10.958], [3.249, 5.728, 5.917], [6.077, 6.374, 8.525], [7.47, 6.648, 5.697], [9.773, 6.207, 9.894], [10.258, 1.684, 10.045], [3.808, 7.034, 6.681], [6.058, 2.226, 12.102], [6.64, 3.686, 11.45], [5.039, 7.69, 5.852], [8.167, 9.48, 12.052], [8.884, 6.095, 12.48], [7.754, 10.444, 10.837], [5.769, 1.441, 10.701], [5.537, 4.725, 10.855], [6.71, 7.757, 7.958], [0.316, 5.029, 7.863], [6.362, 0.127, 10.001], [0.148, 0.438, 13.065], [4.504, 6.445, 8.055], [2.979, 3.756, 7.758], [1.372, 2.323, 16.407], [3.077, 0.061, 11.08], [10.243, 4.03, 15.061], [4.164, 3.02, 8.582], [9.625, 6.939, 11.32], [8.553, 8.152, 11.171], [4.05, 3.232, 5.434], [1.876, 6.027, 9.791], [5.555, 2.891, 6.019], [5.669, 5.6, 15.639], [9.461, 0.794, 8.865], [3.743, 1.508, 8.991], [9.966, 0.881, 7.336], [5.354, 9.378, 10.437], [0.534, 10.145, 7.023], [2.902, 4.169, 6.167], [2.411, 9.718, 8.762], [6.241, 6.035, 10.107], [6.595, 4.036, 5.507], [7.111, 1.652, 13.147], [0.008, 2.388, 7.059], [9.389, 9.87, 13.073], [7.076, 8.978, 13.124], [2.337, 5.853, 12.507], [0.634, 7.51, 11.658], [0.559, 6.25, 8.874], [9.084, 4.483, 6.106], [4.002, 9.247, 11.422], [1.488, 8.949, 7.677], [4.5, 3.976, 9.876], [8.576, 0.774, 6.526], [6.12, 1.372, 5.844], [6.996, 5.216, 7.806], [7.029, 0.372, 6.78], [2.082, 6.769, 11.222], [2.605, 8.134, 6.791], [6.599, 0.377, 8.404], [6.583, 7.89, 6.334], [1.772, 1.971, 18.289], [2.858, 9.126, 20.936], [6.373, 5.598, 24.558], [1.454, 0.35, 22.752], [4.065, 3.765, 20.368], [2.565, 9.097, 23.034], [8.073, 3.849, 18.86], [9.231, 3.848, 22.553], [4.593, 2.519, 12.719], [1.715, 5.763, 18.981], [0.911, 0.154, 18.143], [9.401, 3.829, 20.385], [3.931, 2.1, 24.522], [0.91, 8.697, 17.544], [10.479, 0.346, 24.139], [3.984, 0.35, 22.558], [9.18, 2.099, 24.513], [2.568, 2.1, 23.042], [7.815, 5.597, 23.03], [9.178, 5.602, 24.509], [6.374, 9.093, 24.558], [2.741, 2.107, 20.905], [1.122, 2.098, 24.566], [5.23, 0.344, 24.143], [3.982, 3.847, 22.558], [2.99, 7.403, 18.758], [0.218, 2.651, 19.487], [6.7, 3.845, 22.751], [4.136, 7.416, 20.461], [5.228, 7.345, 24.136], [0.171, 8.223, 19.425], [5.229, 3.846, 24.144], [7.817, 2.097, 23.035], [8.013, 5.548, 20.846], [2.747, 5.726, 20.848], [1.451, 3.848, 22.752], [5.214, 5.557, 20.576], [7.468, 0.428, 18.627], [9.229, 7.346, 22.546], [6.701, 0.346, 22.748], [10.498, 5.526, 20.005], [4.511, 6.805, 15.784], [6.854, 2.178, 19.374], [10.476, 3.848, 24.141], [4.33, 8.09, 17.21], [2.565, 5.599, 23.036], [1.121, 5.6, 24.56], [9.233, 0.351, 22.551], [0.974, 6.526, 17.314], [3.979, 7.345, 22.552], [6.374, 2.094, 24.562], [6.859, 8.991, 18.982], [8.141, 2.206, 20.892], [1.968, 2.893, 13.964], [3.902, 0.385, 20.432], [5.324, 1.907, 20.618], [3.494, 0.983, 18.581], [5.493, 7.288, 18.826], [9.996, 8.689, 16.232], [10.476, 7.347, 24.133], [8.073, 8.912, 20.763], [1.448, 7.348, 22.741], [3.931, 9.095, 24.508], [7.815, 9.096, 23.028], [6.626, 5.479, 19.079], [6.506, 5.471, 17.033], [6.699, 7.347, 22.741], [1.123, 9.094, 24.558], [9.244, 7.242, 20.371], [9.18, 9.098, 24.503], [3.929, 5.6, 24.513], [4.23, 9.125, 12.996], [4.996, 5.492, 12.159], [5.97, 9.207, 17.095], [3.57, 4.267, 13.427], [2.66, 3.989, 18.799], [5.29, 9.344, 20.167], [10.065, 0.2, 20.266], [3.63, 0.764, 14.357], [2.704, 8.982, 16.493], [1.949, 7.882, 14.213], [8.033, 7.199, 18.742], [10.261, 1.523, 14.281], [6.744, 6.906, 12.609], [9.081, 3.494, 12.561], [8.018, 10.28, 15.354], [6.797, 6.125, 14.579], [4.826, 4.34, 15.149], [9.101, 5.998, 16.19]]}, "structure_after_r2SCAN": {"cell_angstrom": [10.5, 10.5, 30.0], "elements": "O O Si O O O O Si Si O O Si O O O Si O O Si Si Si O O Si O O O Si O O Si Si O O O O O Si Si O O O Si Si O O Si O O Si O O O O O O O O O Si O Si Si O O O O Si Si O O Si Hf O O O Hf Hf O O O Hf O Hf O Hf Hf O O Hf Hf O O O O Hf O O O O Hf Hf O Hf Hf O O O O O O O O O Hf Hf Hf Hf O O O O O Hf O O Hf O O O O Hf O O O Hf Hf O O O Hf O O O O O Tb O O Ba Ba O Ba O O Tb Ba Ba O O Ba", "tags": "10001011101011000110110111110011001110110101000100010101111001010000100011221212111121222222212221121212211211221112122212211111111212221122122111111111111111111", "positions_angstrom": [[9.697, 3.208, 10.039], [0.514, 7.755, 8.233], [7.578, 5.099, 6.271], [5.448, 2.96, 7.625], [10.337, 1.257, 11.573], [6.96, 9.418, 6.054], [5.154, 4.027, 18.655], [0.469, 2.965, 14.871], [2.581, 0.594, 9.608], [1.35, 4.02, 5.687], [1.393, 10.412, 13.471], [0.034, 3.964, 6.671], [1.309, 1.544, 9.561], [3.211, 7.964, 10.988], [3.249, 5.728, 5.917], [6.077, 6.374, 8.525], [7.47, 6.648, 5.697], [9.76, 6.211, 9.892], [10.248, 1.752, 9.98], [3.808, 7.034, 6.681], [5.937, 2.306, 12.117], [6.526, 3.781, 11.506], [5.039, 7.69, 5.852], [8.164, 9.57, 11.958], [8.821, 6.316, 12.447], [7.738, 10.613, 10.826], [5.724, 1.533, 10.693], [5.428, 4.781, 10.848], [6.71, 7.757, 7.958], [0.316, 5.029, 7.863], [6.331, 0.213, 10.004], [0.053, 0.604, 13.028], [4.504, 6.445, 8.055], [2.979, 3.756, 7.758], [1.029, 2.576, 16.343], [3.033, 0.111, 11.08], [10.007, 4.237, 14.872], [4.164, 3.02, 8.582], [9.578, 7.079, 11.236], [8.535, 8.3, 10.992], [4.05, 3.232, 5.434], [1.877, 6.079, 9.801], [5.555, 2.891, 6.019], [5.408, 5.747, 15.447], [9.461, 0.794, 8.865], [3.743, 1.508, 8.991], [9.966, 0.881, 7.336], [5.351, 9.451, 10.48], [0.534, 10.145, 7.023], [2.902, 4.169, 6.167], [2.411, 9.718, 8.762], [6.224, 6.054, 10.112], [6.595, 4.036, 5.507], [6.994, 1.754, 13.171], [0.008, 2.388, 7.059], [9.37, 9.955, 12.989], [7.066, 9.071, 13.021], [2.147, 5.997, 12.527], [0.585, 7.69, 11.52], [0.559, 6.25, 8.874], [9.084, 4.483, 6.106], [3.981, 9.335, 11.459], [1.488, 8.949, 7.677], [4.457, 3.994, 9.856], [8.576, 0.774, 6.526], [6.12, 1.372, 5.844], [6.996, 5.216, 7.806], [7.029, 0.372, 6.78], [2.037, 6.887, 11.203], [2.605, 8.134, 6.791], [6.599, 0.377, 8.404], [6.583, 7.89, 6.334], [1.513, 2.274, 18.2], [2.501, 9.432, 20.655], [5.979, 5.901, 24.277], [1.06, 0.653, 22.471], [3.716, 4.083, 20.106], [2.171, 9.4, 22.753], [7.705, 4.118, 18.596], [8.837, 4.152, 22.273], [4.463, 2.582, 12.704], [1.34, 6.059, 18.721], [0.776, 0.4, 18.1], [9.019, 4.11, 20.117], [3.537, 2.403, 24.242], [0.7, 8.995, 17.386], [10.085, 0.65, 23.858], [3.59, 0.654, 22.277], [8.786, 2.403, 24.233], [2.174, 2.403, 22.762], [7.421, 5.901, 22.749], [8.784, 5.906, 24.229], [5.981, 9.396, 24.278], [2.348, 2.384, 20.581], [0.728, 2.401, 24.285], [4.836, 0.648, 23.862], [3.588, 4.15, 22.278], [2.643, 7.686, 18.477], [-0.146, 2.936, 19.292], [6.307, 4.149, 22.47], [3.756, 7.736, 20.193], [4.834, 7.648, 23.856], [-0.138, 8.464, 19.208], [4.835, 4.149, 23.863], [7.423, 2.4, 22.755], [7.634, 5.85, 20.58], [2.356, 6.049, 20.583], [1.058, 4.151, 22.472], [4.837, 5.862, 20.335], [7.083, 0.728, 18.35], [8.835, 7.65, 22.266], [6.307, 0.65, 22.468], [10.097, 5.802, 19.693], [4.194, 6.902, 15.525], [6.455, 2.477, 19.102], [10.082, 4.151, 23.861], [4.05, 8.248, 16.909], [2.171, 5.903, 22.756], [0.727, 5.904, 24.279], [8.839, 0.655, 22.27], [0.699, 6.798, 17.012], [3.585, 7.648, 22.272], [5.98, 2.397, 24.282], [6.497, 9.278, 18.706], [7.743, 2.497, 20.617], [1.754, 3.01, 13.896], [3.583, 0.679, 20.16], [4.968, 2.244, 20.408], [3.318, 1.365, 18.316], [5.149, 7.58, 18.597], [9.792, 9.038, 16.088], [10.082, 7.65, 23.853], [7.694, 9.2, 20.487], [1.054, 7.651, 22.461], [3.538, 9.399, 24.228], [7.421, 9.4, 22.748], [6.282, 5.777, 18.86], [6.242, 5.787, 16.838], [6.305, 7.65, 22.46], [0.729, 9.398, 24.278], [8.883, 7.53, 20.099], [8.786, 9.402, 24.223], [3.536, 5.904, 24.233], [4.218, 9.246, 13.026], [4.792, 5.589, 12.064], [5.63, 9.435, 16.805], [3.385, 4.354, 13.367], [2.318, 4.307, 18.557], [4.944, 9.643, 19.913], [9.597, 0.501, 19.948], [3.482, 0.848, 14.444], [2.468, 9.232, 16.26], [1.49, 7.988, 14.151], [7.694, 7.511, 18.472], [10.049, 1.685, 14.198], [6.58, 7.059, 12.426], [9.022, 3.675, 12.345], [7.768, 10.618, 15.136], [6.532, 6.222, 14.367], [4.649, 4.389, 15.104], [8.804, 6.256, 15.924]]}, "notes_on_the_results": {"known_limit": "Where our DFT code holds a lanthanide's 4f shell in the core, it uses pslibrary's PAW files with an added f projector. That projector was set by agreement with VASP, so a repeat in VASP isn't wholly independent. "}, "run_times": ["melt and quench of 2 cells with the learned potential PET-MAD, 64 runs (161 atoms): 2,252 to 5,806 s each on 4 vCPUs (AMD EPYC, Intel Xeon).", "r²SCAN relaxation in our DFT code, 127 runs (161 atoms): 147 to 1,047 s each on 16 vCPUs (AMD EPYC, Intel Xeon).", "HSE06 single point in our DFT code, 4 runs (161 atoms): 501 to 868 s each on 16 vCPUs (AMD EPYC, Intel Xeon)."]}